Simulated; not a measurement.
{"formula": "CsBa2SnS4Cl", "space_group": "P2_1/c", "property": "relaxed structure and ground state", "method": {"name": "PBEsol", "program": "VASP 6.6.1", "in_general": "The crystal is relaxed with density functional theory in VASP, a plane-wave PAW code, using PBEsol, a GGA functional, with spin. DFT starts from a learned potential's guess (PET-MAD or PET-OMat) where that lies near the starting structure, and from the starting structure too where the guess goes far. A few collinear magnetic orders are tried wherever a moment survives, and the relaxation keeps the starting symmetry unless such an order lowers it. All this is at 0 K, for perfectly ordered crystals, without zero-point energy, spin–orbit coupling, a Hubbard U or long-range dispersion forces. VASP gives the energies, forces and stresses, and our own optimiser moves the atoms and the cell, with the stress corrected for the finite cutoff."}, "values": {"volume_Å3_per_atom": 30.08, "density_g_per_cm3": 4.23, "formation_energy_eV_per_atom": -1.605, "band_gap_eV": 2.58, "least_direct_gap_eV": 2.58, "magnetic_order": "none"}, "structure": {"cell": {"a": 9.927, "b": 8.781, "c": 12.422, "beta": 90.89}, "sites": [["Cs", "4e", 0.023, 0.0846, 0.328], ["Ba", "4e", 0.2477, 0.6027, 0.4779], ["Ba", "4e", 0.4807, 0.094, 0.3208], ["Sn", "4e", 0.2585, 0.1881, 0.5986], ["S", "4e", 0.0595, 0.1729, 0.0568], ["S", "4e", 0.2833, 0.1279, 0.7862], ["S", "4e", 0.285, 0.5404, 0.9974], ["S", "4e", 0.447, 0.1549, 0.0603], ["Cl", "4e", 0.286, 0.6705, 0.7253]], "relaxed_in": "PBEsol", "starting_structure": "a measured one from the Crystallography Open Database", "before_relaxation": {"space_group": "P2_1/c", "cell": {"a": 9.946, "b": 8.793, "c": 12.532, "beta": 90.75}, "sites": [["Cs", "4e", 0.0214, 0.0842, 0.3283], ["Ba", "4e", 0.2477, 0.602, 0.4766], ["Ba", "4e", 0.4796, 0.0921, 0.3224], ["Sn", "4e", 0.2576, 0.1886, 0.5996], ["S", "4e", 0.0596, 0.1749, 0.0592], ["S", "4e", 0.2813, 0.1278, 0.7847], ["S", "4e", 0.2826, 0.5386, 0.9997], ["S", "4e", 0.4465, 0.1598, 0.0626], ["Cl", "4e", 0.2836, 0.6718, 0.726]]}}, "measured": ["Measured at 153 K: a = 9.946 Å, b = 8.793 Å, c = 12.532 Å and β = 90.75° (Li et al., Journal of Solid State Chemistry, 2015; COD 1561913). The relaxed volume is 1.2% smaller. In the measured cell, the relaxed fractional coordinates put every atom within 0.06 Å of its measured place."], "notes_on_the_results": {"notes": ["Relaxed CsBa₂SnS₄Cl: space group P2_1/c, 36 atoms in the primitive cell, 30.08 Å³ per atom, 4.23 g/cm³", "Neighbours: Cs has 7 S at 3.48 to 3.98 Å, 2 Cl at 3.68 and 3.80 Å and 1 Sn at 3.80 Å. Ba1 has 6 S at 3.11 to 3.22 Å and 2 Cl at 3.15 and 3.74 Å. Ba2 has 6 S at 3.16 to 3.72 Å, 2 Cl at 3.16 and 3.24 Å and 1 Sn at 3.71 Å [1 more S at 4.19 Å]. Sn has 4 S (1 at 2.37, 2 at 2.38 and 1 at 2.40 Å) [SnS₄ tetrahedron, angles 105 to 115°]. S1 has 1 Sn at 2.37 Å, 2 Ba at 3.13 and 3.22 Å and 3 Cs (1 at 3.48, 1 at 3.57 and 1 at 3.98 Å). S2 and S3 have 1 Sn at 2.38 to 2.40 Å, 3 Ba at 3.15 to 3.34 Å and 2 Cs at 3.50 to 3.82 Å. S4 has 1 Sn at 2.38 Å and 4 Ba (3 at 3.11 to 3.29 and 1 at 3.72 Å). Cl has 4 Ba (3 at 3.15 to 3.24 and 1 at 3.74 Å) and 2 Cs at 3.68 and 3.80 Å.", "Formation energy: −1.605 eV per atom, from bcc Cs (space group Im-3m), bcc Ba (space group Im-3m), white Sn (space group I4_1/amd; PBEsol puts this form 30 meV per atom lower than grey Sn), orthorhombic S₈ (space group Fddd) and Cl₂ molecules.", "Magnetism: no moments survive from a start with parallel spins.", "Band gap (PBEsol): 2.58 eV, direct, at Γ."]}, "run_times": {"this_calculation": ["The learned potential PET-MAD, first guess at the structure, which DFT may not use (36 atoms): 11 s on 4 vCPUs (Intel Xeon).", "VASP, PBEsol single point, 2 runs (36 atoms): 2.9 min (4 k-points, spin-polarised, light settings) and 10 min (24 k-points) on 32 vCPUs.", "The learned potential PET-OMat, finite-difference Hessian to precondition DFT's relaxation (36 atoms): 10 s on 4 vCPUs (Intel Xeon).", "VASP, PBEsol relaxation (36 atoms, 4 k-points, 4 steps): 10 min on 32 vCPUs (Intel Xeon).", "VASP, PBEsol single point with band energies (36 atoms, 12 k-points, bands at 72 k-points): 31 min on 32 vCPUs (AMD EPYC).", "Together these used 29 vCPU-hours."]}}